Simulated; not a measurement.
{"formula": "K2LiSrCl5", "space_group": "Cmc2_1", "property": "orbital make-up of the electronic states", "method": {"name": "r²SCAN+rVV10, with Löwdin's projections of the states", "program": "our DFT code", "known_error": "In our tests on 61 crystals, our DFT code and VASP agreed within 0.05 eV on a centre and 1 point on a share nine times in ten, but another choice of orbitals often changes a share by 10 to 60% of itself, and typically moves a centre by 0.1 eV, or by 0.3 for an early metal's d and 0.7 for a metal's p."}, "notes": ["Our DFT code projects the states on free atoms' orbitals, made orthogonal by Löwdin's method, and our own script averages over energy, so counts and shares are approximate.", "A shell's centre is the mean energy of the middle 80% of its filled states, over all its element's atoms, and its marks are the means around their 10% and 90% points. Its count includes its share of the bonds, so a formally empty shell has one too.", "Energies are from the valence-band top, and states are counted down to −17 eV. A shell may have gaps between its marks, so its centre is a mean and needn't be a level. Weight in a distant band can pull a mark far out, and the centre too.", "The shares of the highest filled and the lowest empty state are means over any states that are degenerate with them. Those within 0.3 eV can differ, since a flatter band nearby can outweigh that state.", "The rest of the states lies in shells that aren't named, such as most elements' outer s, or in no orbital, as between the atoms. Most metals' empty p shells aren't projected on, so their neighbours' counts and shares take in part of that weight.", "The empty d shell of Sr is projected on for the shares, and not for the counts.", "The d shell of Sr is wide enough to take in part of the neighbours' states, so its weight in the filled states can be too high.", "The remaining notes are on the crystal's structure and ground state.", "The gap of a halide in r²SCAN+rVV10 is typically 25 to 35% too narrow, by our tests."], "caution": "The crystal's structure or ground state is in some doubt; see the notes after the results.", "values": {"filled_shells": {"K 3p": {"electrons_per_atom": 6.0, "centre_eV": -11.16, "lower_mark_eV": -11.2, "upper_mark_eV": -11.0}, "Cl 3p": {"electrons_per_atom": 5.8, "centre_eV": -1.11, "lower_mark_eV": -1.9, "upper_mark_eV": -0.3}}, "shares_within_0.3_eV_of_the_valence_band_top_percent": {"Cl 3p": 98, "the rest": 2}, "shares_within_0.3_eV_of_the_conduction_band_bottom_percent": {"Sr 4d": 64, "Cl 3p": 3, "the rest": 33}, "shares_of_the_highest_filled_state_percent": {"Cl 3p": 99, "the rest": 1}, "shares_of_the_lowest_empty_state_percent": {"Sr 4d": 72, "Cl 3p": 2, "the rest": 26}}, "structure": {"cell": {"a": 4.251, "b": 17.743, "c": 12.717}, "sites": [["K", "4a", 0, 0.1078, 0], ["K", "4a", 0, 0.1225, 0.3863], ["Li", "4a", 0, 0.4983, 0.2252], ["Sr", "4a", 0, 0.2039, 0.6863], ["Cl", "4a", 0, 0.0428, 0.6596], ["Cl", "4a", 0, 0.2909, 1.0341], ["Cl", "4a", 0, 0.3009, 0.337], ["Cl", "4a", 0, 0.3662, 0.6882], ["Cl", "4a", 0, 0.5003, 0.9072]], "relaxed_in": "r²SCAN+rVV10", "starting_structure": "a calculated one from the Alexandria database"}, "ground_state": {"method": "r²SCAN+rVV10", "program": "our DFT code", "energy_above_hull_meV_per_atom": 24, "magnetic_order": "none"}, "notes_on_the_results": {"notes": ["The highest energy at which K 3p holds most of the states is −10.97 eV, and the next band begins 8.70 eV above that.", "The remaining notes are on the crystal's structure and ground state.", "The crystal's relaxation moved far from the starting structure."]}, "run_times": {"this_property": ["Our DFT code, r²SCAN+rVV10 single point with density of states, 2 runs (18 atoms, 108 k-points, 980-point k-mesh for the density of states): 2.5 to 2.6 min each on 16 vCPUs (Intel Xeon).", "Of these, the runs added for the analysis of the shells (methods run: r²SCAN+rVV10) used 41 vCPU-minutes.", "Of these, the runs added for the analysis of the band edges (methods run: r²SCAN+rVV10) used 41 vCPU-minutes.", "A calculation may also rest on runs that weren't added for it."]}}